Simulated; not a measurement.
{"formula": "Pd8AuTe2", "space_group": "C2/m", "property": "relaxed structure and formation energy", "method": {"name": "r²SCAN", "program": "dft", "known_error": "On alloys and other crystals with few anions or none in our tests, it missed measured formation enthalpies by 0.05 eV per atom and volumes by 1.5% on average. Its competing phases and elements may have used any of our builds. Put on one zero, their energies agreed within 0.13 meV per atom in nine of ten, but about one magnetic run in fifty ended in another state."}, "notes": ["A learned potential took the relaxation's first steps, and DFT finished it. No distortion of lower symmetry was looked for, except any that an order of spins or orbitals brings, so the crystal may be unstable against one.", "The values with spin–orbit coupling rest on a further run, with no atom moved. All the others leave it out.", "The hull is built from a list of measured and predicted phases of these elements, in the same method. Most of those were relaxed by a learned potential and then loosely by DFT, which in a few left the potential's cell as it was.", "In our tests the cohesive energies of 22 transition metals missed by 0.4 eV per atom on average, and a compound carries its elements' errors in proportion.", "The states at the Fermi level are averaged over about 0.1 eV.", "A label such as Pd1 counts that element's sites, in the structure's order.", "The formation energy is relative to fcc Pd (ferromagnetic in r²SCAN, unlike the real metal; the moments lower that metal by about 10 meV per Pd atom), fcc Au and trigonal Te.", "Our list of phases has no other structure of this formula, so none was compared."], "structure": {"cell": {"a": 15.137, "b": 4.116, "c": 6.325, "beta": 109.47}, "sites": [["Pd", "4i", 0.0859, 0, 0.4607], ["Pd", "4i", 0.1771, 0, 0.9345], ["Pd", "4i", 0.3582, 0, 0.7935], ["Pd", "4i", 0.4631, 0, 0.258], ["Au", "2a", 0, 0, 0], ["Te", "4i", 0.3056, 0, 0.337]], "relaxed_in": "r²SCAN", "before_relaxation": {"source": "a calculated one from the Alexandria database", "space_group": "C2/m", "cell": {"a": 14.996, "b": 4.141, "c": 6.445, "beta": 109.37}, "sites": [["Pd", "4i", 0.0876, 0, 0.4581], ["Pd", "4i", 0.1773, 0, 0.9267], ["Pd", "4i", 0.3555, 0, 0.7949], ["Pd", "4i", 0.4624, 0, 0.2609], ["Au", "2a", 0, 0, 0], ["Te", "4i", 0.3005, 0, 0.3363]]}}, "values": {"formation_energy_eV_per_atom": -0.219, "energy_above_hull_meV_per_atom": 9, "cohesive_energy_eV_per_atom": 3.92, "band_gap_eV": 0.0, "states_at_fermi_level_per_eV_per_atom": 0.47, "unenhanced_sommerfeld_coefficient_mJ_per_K2_per_mol_of_atoms": 1.1, "density_g_per_cm3": 11.65, "volume_Å3_per_atom": 16.89, "magnetic_order": "none", "formation_energy_with_spin_orbit_eV_per_atom": -0.212, "band_gap_with_spin_orbit_eV": 0.0, "states_at_fermi_level_with_spin_orbit_per_eV_per_atom": 0.48, "dimensions_of_bonding": 3, "is_polar": false, "nearest_neighbours_Å": {"Pd–Te": 2.59, "Pd–Au": 2.77}, "neighbours": {"Pd1": "2 Te at 2.68 Å, 1 Au at 2.77 Å and 8 Pd at 2.78 to 2.97 Å", "Pd2": "3 Te (1 at 2.64 and 2 at 2.75 Å), 8 Pd at 2.85 to 3.15 Å and 1 Au at 2.85 Å", "Pd3": "3 Te (1 at 2.73 and 2 at 3.11 Å), 7 Pd at 2.83 to 3.15 Å and 2 Au at 2.95 Å", "Pd4": "1 Te at 2.59 Å, 9 Pd at 2.78 to 2.97 Å and 2 Au at 2.80 Å", "Au": "12 Pd at 2.77 to 2.95 Å [cuboctahedron]", "Te": "9 Pd (7 at 2.59 to 2.75 and 2 at 3.11 Å)"}, "lowest_mixture_of_other_formulas": [{"formula": "Pd5Te", "space_group": "C2/m", "share_of_atoms": 0.623, "formation_energy_eV_per_atom": -0.208, "structure_is_by_analogy": true}, {"formula": "Pd3Te2", "space_group": "R32", "share_of_atoms": 0.195, "formation_energy_eV_per_atom": -0.398, "structure_is_from": "OQMD"}, {"formula": "PdAu", "space_group": "I4_1/amd", "share_of_atoms": 0.182, "formation_energy_eV_per_atom": -0.111, "structure_is_from": "our own calculations"}], "energy_above_that_mixture_meV_per_atom": 9}, "notes_on_the_results": {"notes": ["Through its 2 Te, Pd1 shares edges with 2 Pd, and corners with 12 Pd (Pd–Te–Pd 65 to 160°). Through their 3 Te, Pd2 and Pd3 each share edges with 4 Pd, and corners with 16 Pd (Pd–Te–Pd 59 to 160°). Through its 1 Te, Pd4 shares corners with 8 Pd (Pd–Te–Pd 66 to 131°). That count leaves out Au.", "The relaxed crystal is itself among the listed phases, one from Alexandria.", "No lower state came from starting with parallel spins."]}, "run_times": {"relaxation_and_ground_state": ["The learned potential PET-MAD, first guess at the structure, which DFT may not use (11 atoms): 16 s on 4 vCPUs (AMD EPYC).", "r²SCAN single point, 3 runs (11 atoms): from 5 s (48 k-points, spin-polarised) to 20 s (512 k-points) on 16 vCPUs, summing to 31 s.", "r²SCAN single point, 2 runs (11 atoms, 200 k-points, light settings): 11 s and 28 s (spin-polarised) on 4 vCPUs.", "r²SCAN relaxation (11 atoms, 243 k-points, 5 steps): 20 s on 16 vCPUs (AMD EPYC).", "r²SCAN single point with band energies (11 atoms, 240 k-points, bands at 348 k-points): 3 s on one H100 GPU.", "r²SCAN single point with density of states (11 atoms, 135 k-points, 1,080-point k-mesh for the density of states): 4 s on one H100 GPU.", "r²SCAN+SOC single point with density of states (11 atoms, 135 k-points, 1,080-point k-mesh for the density of states): 74 s on 16 vCPUs (Intel Xeon).", "Together these used 37 vCPU-minutes and 7 s of an H100."]}}